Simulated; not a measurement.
{"formula": "Sc3In3ZrSe8", "space_group": "R-3m", "property": "point defect", "of": {"defect": "Ni on Zr's site"}, "method": {"name": "r²SCAN+rVV10 supercell at one k-point, searched from several starting structures in PBEsol, corrected for its size, and set against HSE06's band edges", "program": "VASP 6.6.1, with our DFT code for the band edges and the permittivity, and pydefect 0.10.1 for the correction", "known_error": "Twenty-nine levels of Ti to Cu, nearly all in tetrahedral semiconductors, were 0.2 eV from measured ones on average, but both in gaps of over 3.5 eV were 0.8 too high; formation energies were 0.5 eV off for Schottky and Frenkel pairs, nearly all in halides, and a like calculation of neutral oxygen vacancies was 0.8 eV off; those tests had no host whose gap r²SCAN closes."}, "notes": ["Charges from +2 to −4 were calculated, in a supercell of 60 atoms whose images lie 11.7 Å apart. There, at one mean-value k-point, away from Γ, VASP relaxed 34 defect structures with PBEsol, and then, with r²SCAN+rVV10, the best at each charge that the defect held. A relaxation stops, often at its first step in the second functional, once it is predicted to gain under 4 meV more in the first or 8 meV in the second, and that gain is counted. One that runs out of steps may have up to 50 meV left. The size correction (after Kumagai and Oba) uses a static permittivity of 26 to 39 by axis, from our DFT code's perturbation theory with r²SCAN. That functional gives this crystal next to no gap, so the permittivity is a rough one, from a coarse k-mesh that avoids the points of high symmetry, and with the response to a field in HSE06.", "Where Ni has a partly filled d or f shell, its levels are less sure, since r²SCAN misplaces such a shell.", "Only the nearest neighbours are listed, so longer bonds may be left out."], "caution": "Some of these results are doubtful; see the notes after them.", "structure": {"cell": {"a": 7.719, "c": 22.773}, "sites": [["Sc", "9d", 0.5, 0, 0.5], ["In", "9e", 0.5, 0, 0], ["Zr", "3b", 0, 0, 0.5], ["Se", "6c", 0, 0, 0.2335], ["Se", "18h", 0.1662, 0.8338, 0.568]], "relaxed_in": "r²SCAN+rVV10", "starting_structure": "a calculated one from the Alexandria database"}, "values": {"host_band_gap_eV": 0.29, "stable_charges": [-1, -2], "further_charges_may_be_stable": true, "transition_levels": [{"charges": "-1/-2", "above_valence_band_eV": null, "below_conduction_band_eV": null}], "formation_energy_with_fermi_level_at_valence_band_top_eV": {"-1": null, "-2": 2.16, "-3": 2.71, "-4": 3.33}, "formation_energy_with_fermi_level_in_mid_gap_eV": 1.87, "growth_for_these_energies": {"favours_the_defect": "most", "chemical_potentials_from_elements_at_0_K_eV": {"Ni": -0.64, "Zr": -2.09}, "in_equilibrium_with": ["the phases into which the crystal would decompose, in its place", "elemental In", "solid InSe from the Materials Project", "solid ZrSe₂ from the Materials Project", "solid Ni₃In₇ from the Materials Project"]}, "unpaired_electrons": {"-2": 2}}, "ground_state": {"method": "r²SCAN+rVV10", "program": "our DFT code", "energy_above_hull_meV_per_atom": 26, "magnetic_order": "none"}, "notes_on_the_results": {"notes": ["Aligned by the mean electrostatic potential, HSE06's valence-band top lies 0.07 eV below r²SCAN+rVV10's, and its conduction-band bottom 0.24 eV above r²SCAN+rVV10's, whose bands overlap by 0.02 eV with the supercell's settings. Since its bands meet or nearly do, r²SCAN+rVV10's edges needn't be the same states as HSE06's, so whatever rests on them is rough. Unless it is said below, a deep level stays put while those edges move, so its depth changes by that edge's shift.", "The level (−1/−2) isn't given: a further hole may well be held like the one before it, but this method can't show how deeply. It isn't known whether the defect can turn positive.", "At a charge of −2, with two unpaired electrons and 80% of the atoms' spin on one Ni, it has 6 Se at 2.63 Å, where Zr had 6 Se at 2.71 Å.", "At a charge of −4 it or the atoms near it can rearrange, but the best such structure that was found misses being stable by 0.58 eV where it comes nearest: it has 3 Se at 2.32 to 2.40 Å and 1 Sc at 2.63 Å, where Zr had 6 Se at 2.71 Å (of which 3 Se are now 2.99 to 4.12 Å away), and lies 1.3 Å off the site.", "These energies put the crystal 26 meV per atom above its competing phases of other formulas, which is within the functional's error, so it is taken as level with them, which narrows the chemical potentials' range or fixes them.", "These further numbers aren't settled. A state at a charge of −1 isn't counted, since some of the charge is in a band. If it is counted, then by r²SCAN+rVV10's own states, at +2, +1, 0, −1, −2, −3 and −4, (0/−1) lies 1.06 eV inside the valence band, and (−1/−2) lies 0.46 eV inside the valence band. A carrier in a wide orbital is counted from its band edge there, and moves with it from r²SCAN to HSE06. The energy of so spread a hole depends on the cell. At its one k-point, the perfect crystal's highest filled level lies 0.63 eV below the valence-band top.", "Whether a charge more positive than −1 is stable isn't known, since that turns on an energy that this method can't give.", "These numbers aren't settled, and are only for information. With the Fermi level at the valence-band top, the formation energy came out at 5.19 eV at a charge of +2, 2.15 eV or less at 0 and 2.15 eV or less at −1. A bound isn't a run's energy, but that of the next charge with a weakly bound carrier added.", "The remaining notes are on the crystal's structure and ground state.", "The ground state's bands, in r²SCAN+rVV10, touch or overlap only slightly, and that functional can close a real gap."]}, "run_times": {"this_property": ["Our DFT code, r²SCAN single point, 2 runs (15 atoms): 10 s (25 k-points) and 17 s (100 k-points) on 4 vCPUs (AMD EPYC).", "Our DFT code, r²SCAN single point (15 atoms, 245 k-points): 9 s on 16 vCPUs (AMD EPYC).", "Our DFT code, r²SCAN single point with band energies, 2 runs (15 atoms, 4×4×4 k-mesh): 11 s (bands at 51 k-points) and 30 s (bands at 249 k-points) on 16 vCPUs (AMD EPYC).", "Our DFT code, r²SCAN single point with band energies, 2 runs (15 atoms, 4×4×4 k-mesh): 16 s (bands at 7 k-points) and 23 s (bands at 17 k-points) on 4 vCPUs (AMD EPYC).", "Our DFT code, HSE06 single point with band energies, 2 runs (15 atoms, 50 k-points): 2.0 min (bands at 1 k-point) and 4.1 min (bands at 3 k-points) on 16 vCPUs.", "Our DFT code, r²SCAN single point with band energies (15 atoms, 4×4×4 k-mesh, bands at 4 k-points): 20 s on 4 vCPUs (Intel Xeon).", "Our DFT code, r²SCAN DFPT permittivity and Born charges with their ground state (15 atoms, 25 k-points): 6.4 min on 16 vCPUs (Intel Xeon).", "Our DFT code, HSE06 DFPT permittivity and Born charges with their ground state (15 atoms, 25 k-points): 63 min on 32 vCPUs (Intel Xeon).", "Our DFT code, r²SCAN DFPT Γ-point phonons with their ground state (15 atoms, 25 k-points): 32 min on 16 vCPUs (Intel Xeon).", "pydefect, finite-size charge corrections, 37 runs: 2 to 4 s each on 4 vCPUs, summing to 87 s.", "Its runs, timed or not, include those on the perfect crystal, and any on an element, but not those behind its hull of competing phases."]}}